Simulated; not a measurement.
{"formula": "VPdAu", "space_group": "C2/c", "property": "electric field gradients and quadrupole couplings", "method": {"name": "r²SCAN", "program": "our DFT code", "known_error": "These runs use our DFT code's usual PAW data, as the ground state did."}, "notes": ["The gradients are for atoms at rest. Vzz is the tensor's principal value of largest size. A coupling is the size of eQVzz/h, for the isotope's tabulated quadrupole moment Q (Stone, IAEA, INDC(NDS)-0833, 2021).", "Spin–orbit coupling is left out, which can move the gradients at and beside Au. In our tests it moved some heavy elements' by next to nothing, and Bi's in Bi₂Se₃ by over half.", "The gradients are those of the magnetic state, whose order, uneven filling of the orbitals or slight distortion can give a site a gradient or an asymmetry that the structure's symmetry forbids. Where it makes a site's atoms differ, the largest is given. An NQR line leaves out the hyperfine field of that order, which would split it.", "The remaining notes are on the crystal's structure and ground state.", "r²SCAN can give a metal moments that are too large, or that the real one lacks, and can choose the wrong order.", "r²SCAN's large moments on V made several metals' volumes over 5% too large in our tests."], "caution": "Some of these results are doubtful; see the notes after them.", "values": {"sites": {"V": {"Vzz_1e21_V_per_m2": -2.41, "asymmetry": 0.83, "isotope": "51V", "quadrupole_coupling_size_MHz": 3.03, "highest_NQR_line_MHz": 0.601}, "Pd": {"Vzz_1e21_V_per_m2": -3.23, "asymmetry": 0.81, "isotope": "105Pd", "quadrupole_coupling_size_MHz": 51.5, "highest_NQR_line_MHz": 14.1}, "Au": {"Vzz_1e21_V_per_m2": -3.36, "asymmetry": 0.47, "Vzz_axis": "at 83° to its shortest bond (to V)", "isotope": "197Au", "quadrupole_coupling_size_MHz": 44.4, "highest_NQR_line_MHz": 23.0}}}, "structure": {"cell": {"a": 4.841, "b": 8.324, "c": 4.921, "beta": 109.76}, "sites": [["V", "4e", 0, 0.0908, 0.25], ["Pd", "4e", 0, 0.4224, 0.25], ["Au", "4e", 0, 0.7579, 0.25]], "relaxed_in": "r²SCAN", "starting_structure": "a calculated one from the Alexandria database"}, "ground_state": {"method": "r²SCAN", "program": "our DFT code", "energy_above_hull_meV_per_atom": 57, "magnetic_order": "antiferromagnetic"}, "notes_on_the_results": {"notes": ["By Löwdin's projections in our DFT code, Au's d orbitals hold 9.62 electrons, and dxy + dx²−y² − (dxz + dyz)/2 − dz² is 0.00, with z along the axis of Vzz. These counts move charge from anions to cations, so they compare only between sites with like neighbours, and to about 0.03 electron. A positive imbalance makes Vzz more positive, but uneven p orbitals, which aren't counted, often outweigh it.", "The gradient at Pd is what is left of large parts that cancel. In our repeats of gradients over 0.3 × 10²¹ V/m² that passed our other checks, our DFT code's and VASP's sizes differed by over a quarter at 3 of 36 sites of Pd.", "The gradient at Au is less sure than the known error says. Those of linear gold(I) were 11 to 38% too small, and those of square-planar gold(III) up to 1.9 mm/s off, most of all where the measured one is near zero.", "At V and Pd, a coarser mesh of k-points may change the gradient by up to a quarter, or by 0.04 × 10²¹ V/m² where it is small.", "Where the asymmetry is near 1, Vzz's sign and axis say little.", "The remaining notes are on the crystal's structure and ground state.", "The crystal lies 57 meV per atom above another structure of this formula, one from Alexandria in space group C2/c too but with its atoms arranged differently.", "A non-collinear magnetic order, of which none was calculated, is likely to be lower.", "In its magnetic order, a distortion strains the crystal by up to 0.3% and shifts atoms by up to 0.02 Å, which is averaged out in the structure that is given."]}, "run_times": {"this_property": ["Our DFT code, r²SCAN single point with electric field gradients (12 atoms, 1,040 k-points, spin-polarised): 3.5 min on 16 vCPUs (Intel Xeon).", "Our DFT code, r²SCAN single point with electric field gradients on a coarser k-mesh as a check (12 atoms, 486 k-points, spin-polarised): 55 s on 16 vCPUs (Intel Xeon).", "Our DFT code, r²SCAN single point (12 atoms, 486 k-points, spin-polarised): 74 s on 16 vCPUs (AMD EPYC).", "Together these used 90 vCPU-minutes."]}}